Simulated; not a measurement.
{"formula": "BaLu2O4", "space_group": "Pnma", "property": "point defect", "of": {"defect": "Ni on Lu's site", "site": ["Lu", "4c", 0.0724, 0.25, 0.3897]}, "method": {"name": "r²SCAN supercell at one k-point, searched from several starting structures in PBEsol, corrected for its size, and set against HSE06's band edges", "program": "VASP 6.6.1, with our DFT code for the band edges and the permittivity, and pydefect 0.10.1 for the correction", "known_error": "Twenty-nine levels of Ti to Cu, nearly all in tetrahedral semiconductors, were 0.2 eV from measured ones on average, but both in gaps of over 3.5 eV were 0.8 too high; formation energies were 0.5 eV off for Schottky and Frenkel pairs, nearly all in halides, and a like calculation of neutral oxygen vacancies was 0.8 eV off."}, "notes": ["Only the nearest neighbours are listed, so longer bonds may be left out. An element's sites are numbered in the order in which the structure lists them.", "The remaining notes are on the crystal's structure and ground state.", "The gap in r²SCAN is typically 20 to 30% too narrow, by our tests."], "caution": "Some of these results are doubtful; see the notes after them.", "structure": {"cell": {"a": 10.299, "b": 3.379, "c": 11.93}, "sites": [["Ba", "4c", 0.2463, 0.25, 0.1499], ["Lu", "4c", 0.0724, 0.25, 0.3897], ["Lu", "4c", 0.0782, 0.25, 0.8921], ["O", "4c", 0.07, 0.25, 0.5738], ["O", "4c", 0.2908, 0.25, 0.8461], ["O", "4c", 0.3866, 0.25, 0.5179], ["O", "4c", 0.4804, 0.25, 0.2825]], "relaxed_in": "r²SCAN", "starting_structure": "a calculated one from the Materials Project"}, "values": {"stable_charges": null, "transition_levels": null, "formation_energy_with_fermi_level_at_valence_band_top_eV": null, "formation_energy_with_fermi_level_in_mid_gap_eV": null}, "ground_state": {"method": "r²SCAN", "program": "our DFT code", "energy_above_hull_meV_per_atom": 0, "magnetic_order": "none"}, "notes_on_the_results": {"notes": ["Charges from +1 to −3 were calculated, in a supercell of 84 atoms whose images lie 10.1 Å apart. There, at one mean-value k-point, away from Γ, VASP relaxed 85 defect structures with PBEsol, and then, with r²SCAN, the best at each charge that the defect held. A relaxation stops, often at its first step in the second functional, once it is predicted to gain under 4 meV more in the first or 8 meV in the second, and that gain is counted. One that runs out of steps may have up to 50 meV left. The size correction (after Kumagai and Oba) uses a static permittivity of 16.3 to 18.8 by axis. Each of two sites of Lu had its own search through the charges. The numbers here are for the site Lu1, on which the defect costs least in PBEsol at a charge of −1.", "The band edges are HSE06's, by our DFT code, 4.7 eV apart. Aligned by the mean electrostatic potential, HSE06's valence-band top lies 0.92 eV below r²SCAN's, and its conduction-band bottom 0.28 eV above r²SCAN's, whose gap is 3.50 eV with the supercell's settings. Unless it is said below, a deep level stays put while those edges move, so its depth changes by that edge's shift.", "The defect's levels aren't settled, since at a charge of −3 a run didn't finish or didn't settle.", "The study goes on without counting those runs of the defect, so none of the numbers below is settled. r²SCAN also puts Lu's 4f levels so high that they would take a hole that belongs elsewhere. As the Fermi level rises through the gap, the defect's charge goes from +1 to 0, then −1, then −2, then −3. (+1/0) lies 1.11 eV above the valence-band top and 3.58 eV below the conduction-band bottom. (0/−1) lies 1.62 eV above the valence-band top and 3.07 eV below the conduction-band bottom. (−1/−2) lies 4.09 eV above the valence-band top and 0.61 eV below the conduction-band bottom. (−2/−3) lies 4.68 eV above the valence-band top and 0.01 eV below the conduction-band bottom.", "At a charge of −1, with two unpaired electrons and 84% of the atoms' spin on one Ni, it has 4 O at 2.05 to 2.17 Å, where Lu had 6 O at 2.20 to 2.28 Å (of which 2 O are now 2.67 Å away), and lies 0.4 Å off the site. At a charge of −2, with one unpaired electron and 88% of the atoms' spin on one Ni, it has 3 O at 1.92 to 2.09 Å, where Lu had 6 O at 2.20 to 2.28 Å (of which 3 O are now 3.21 to 3.39 Å away), and lies 1.1 Å off the site. At a charge of 0, with one unpaired electron and 78% of the atoms' spin on one Ni, it has 4 O at 1.89 to 1.97 Å, where Lu had 6 O at 2.20 to 2.28 Å (of which 2 O are now 2.85 Å away), and lies 0.5 Å off the site. At a charge of +1, it has 6 O at 1.95 to 2.08 Å, where Lu had 6 O at 2.20 to 2.28 Å. At a charge of −3, it has 2 O at 1.89 Å, where Lu had 6 O at 2.20 to 2.28 Å (of which 4 O are now 2.80 to 3.63 Å away), and lies 1.3 Å off the site.", "Formation energy, not settled: 1.07 eV with the Fermi level in mid-gap (0.69 eV at the valence-band top and −1.89 eV at the conduction-band bottom), under the conditions of growth that favour the defect most, with chemical potentials, counted from the elements at 0 K, of −0.98 eV for Ni and −7.34 eV for Lu, in equilibrium with solid Lu₂O₃ from the Materials Project, solid BaNiO₂ from the Materials Project and solid BaNiO₃ from the Materials Project. Where the energy is below zero, the defect would form until it had moved the Fermi level.", "At a charge of 0 the defect can capture an electron from the conduction-band bottom, which frees 3.07 eV. Its luminescence isn't settled, since its levels aren't, so these numbers are only for information. The atoms then move, by 2.8 amu^½ Å in mass-weighted distance, and give 1.14 eV to phonons, so the emission peaks at 1.93 eV. Of that relaxation, 0.31 eV is the correction for the cell's size, mostly for the ions' polarisation beyond it. The motion and its forces are only those within the cell. By the forces that set off that motion, the phonons' mean energy is 61 meV, and so the Huang–Rhys factor is 19. That makes the band 0.62 eV wide at half its height in the cold, and 0.68 eV at 300 K. The two states' parabolas cross 0.82 eV up, which is the classical barrier to capture without light. Any error in HSE06's gap passes into these energies.", "At a charge of +1 and −3 at least one starting structure didn't settle, or rearranged the whole cell, and is left out. Where Ni has a partly filled d or f shell, its levels are less sure, since r²SCAN misplaces such a shell. That near the conduction-band bottom, and at so high a charge, (−2/−3) may not lie in the gap at all, given the error of the correction for the cell's size.", "The levels on the other site are only for information, and are from r²SCAN's energies, counted from HSE06's valence-band top. On Lu2 it costs 0.20 eV more in mid-gap, and has (+1/0) at 1.38 eV; (0/−1) at 1.57 eV; (−1/−2) at 4.49 eV; (−2/−3) at 4.64 eV, though that isn't settled. On Lu2 the levels aren't settled, since at a charge of −3 a run didn't finish or didn't settle. So a lower state on another site may have been missed.", "The remaining notes are on the crystal's structure and ground state.", "Learned potentials relaxed some other structures of this formula and put them higher, and DFT didn't calculate them, so one may still be lower."]}, "run_times": {"this_property": ["Our DFT code, r²SCAN single point (28 atoms, 24 k-points): 40 s on 4 vCPUs (Intel Xeon Platinum 8259CL).", "Our DFT code, HSE06 single point with band energies (28 atoms, 12 k-points, bands at 3 k-points): 2.3 min on 16 vCPUs (AMD EPYC).", "Our DFT code, r²SCAN single point with band energies (28 atoms, 48 k-points, bands at 4 k-points): 24 s on 4 vCPUs (AMD EPYC 9R45).", "Our DFT code, r²SCAN DFPT Γ-point phonons, permittivity and Born charges with their ground state (28 atoms, 24 k-points, further k-points of its own for the field's response): 7 s on one H100 GPU.", "pydefect, finite-size charge corrections, 77 runs: 2 to 4 s each on 4 vCPUs, summing to 3.1 min.", "Its runs, timed or not, include those on the perfect crystal, and any on an element, but not those behind its hull of competing phases."]}}